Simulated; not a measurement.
{"formula": "ZnAs2O4", "space_group": "P2_1/c", "property": "point defect", "of": {"defect": "interstitial O"}, "method": {"name": "HSE06 supercell at one k-point, with the atoms held where r²SCAN+rVV10 left them after a search in PBEsol, and corrected for its size", "program": "VASP 6.6.1, with our DFT code for the band gap and the permittivities, and pydefect 0.10.1 for the correction", "known_error": "This sort of defect wasn't checked systematically, but donors' levels deeper than 0.1 eV were 0.3 eV from measured ones on average, and anion vacancies' 0.5 eV."}, "notes": ["Charges from 0 to −2 were calculated, in a supercell of 112 atoms whose images lie 10.0 Å apart. There, at one mean-value k-point, away from Γ, VASP relaxed nine defect structures with PBEsol, and then, with r²SCAN+rVV10, the best at each charge that the defect held. A relaxation stops, often at its first step in the second functional, once it is predicted to gain under 4 meV more in the first or 8 meV in the second, and that gain is counted. One that runs out of steps may have up to 50 meV left. The size correction (after Kumagai and Oba) uses a static permittivity of 6.7 to 9.8 by axis.", "Only its likeliest places were calculated, so a lower one may have been missed. Only the nearest neighbours are listed, so longer bonds may be left out.", "The remaining notes are on the crystal's structure and ground state.", "The gap in r²SCAN+rVV10 is typically 20 to 30% too narrow, by our tests."], "caution": "Some of these results are doubtful; see the notes after them.", "structure": {"cell": {"a": 4.531, "b": 4.989, "c": 17.469, "beta": 91.07}, "sites": [["Zn", "4e", 0.2452, 0.0122, 0.2487], ["As", "4e", 0.0094, 0.7267, 0.0906], ["As", "4e", 0.4926, 0.7175, 0.9068], ["O", "4e", 0.0093, 0.2346, 0.8091], ["O", "4e", 0.1097, 0.6204, 0.9117], ["O", "4e", 0.3915, 0.6295, 0.0836], ["O", "4e", 0.496, 0.2372, 0.6936]], "relaxed_in": "r²SCAN+rVV10", "starting_structure": "a measured one from the Crystallography Open Database"}, "values": {"host_band_gap_eV": 4.84, "stable_charges": [0, -2], "further_charges_may_be_stable": true, "transition_levels": [{"charges": "0/-2", "above_valence_band_eV": 3.68, "below_conduction_band_eV": 1.16}]}, "ground_state": {"method": "r²SCAN+rVV10", "program": "our DFT code", "energy_above_hull_meV_per_atom": 0, "magnetic_order": "none"}, "notes_on_the_results": {"notes": ["VASP then ran HSE06 on four of the defect's structures and on the perfect cell, with the atoms held. Those are the states that were stable in r²SCAN or might become so, and the hybrid hasn't tested any other charge. The valence-band top is the perfect cell's highest level, moved by r²SCAN's step from its k-point to the true top, and the gap of 4.8 eV is HSE06's by our DFT code.", "As the Fermi level rises through the gap, the defect's charge goes from 0 to −2. (0/−2) lies 3.68 eV above the valence-band top and 1.16 eV below the conduction-band bottom. It takes more than one electron at once (negative U), and there the charge −1 lies 0.61 eV higher. No positive state was found to be stable in the gap.", "Counting from the valence-band top, the study from r²SCAN+rVV10's energies, in the same gap, has (0/−2) at 3.45 eV.", "At a charge of −2, it has 2 As at 1.93 to 1.99 Å and 1 Zn at 2.21 Å, and one O atom has moved 0.9 Å away from it. At a charge of 0, it has 1 As at 1.61 Å.", "No run was made at a positive charge, since the search stops where PBEsol shows no level of the defect's own for more holes, so such a state isn't ruled out.", "HSE06 often makes so wide a gap too narrow, by a few tenths of an eV or, in the widest, by over 2 eV, so levels may lie further from one edge or both than is given, and one just inside the true gap may be missed.", "The remaining notes are on the crystal's structure and ground state.", "An estimate puts this formula's other structure higher. It rests on a stored DFT result in our DFT code's r²SCAN+D4, shifted by a fit to the scale of our DFT code's r²SCAN+rVV10. Only the shift depends on a structure that a learned potential relaxed."]}, "run_times": {"this_property": ["Our DFT code, r²SCAN single point, 2 runs (28 atoms): 12 s (24 k-points) and 58 s (96 k-points) on 4 vCPUs (Intel Xeon).", "Our DFT code, r²SCAN single point with band energies, 4 runs (28 atoms): from 17 s (50 k-points, bands at 4 k-points) to 98 s (24 k-points, bands at 32 k-points) on 4 vCPUs, summing to 4.3 min.", "Our DFT code, HSE06 single point with band energies (28 atoms, 18 k-points, bands at 2 k-points): 3.2 min on 16 vCPUs (Intel Xeon Platinum 8124M).", "Our DFT code, r²SCAN DFPT Γ-point phonons, permittivity and Born charges with their ground state (28 atoms, 24 k-points, further k-points of its own for the field's response): 3.6 min on 4 vCPUs (AMD EPYC).", "pydefect, finite-size charge corrections, 17 runs: 2 to 8 s each on 4 vCPUs (AMD EPYC), summing to 66 s.", "Its runs, timed or not, include those on the perfect crystal, and the semilocal search for the defect's structures."]}}